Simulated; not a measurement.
{"formula": "RbNa2SbF6", "space_group": "R3", "property": "spin–orbit splittings at the band edges", "method": {"name": "r²SCAN with spin–orbit coupling", "program": "dft", "known_error": "In our tests on 11 semiconductors with no atom heavier than tellurium, r²SCAN's split-off energies were typically 5% under the measured ones (in Carrier and Wei, arXiv:cond-mat/0403409), while its gaps are usually too narrow, and its spin splittings have had only one test against measurement (Sakano et al., arXiv:1205.3005)."}, "notes": ["The bands, and so the gap, were made self-consistent with spin–orbit coupling, with no atom moved.", "Coordinates of k are in the reciprocal axes of the conventional cell.", "The remaining notes are on the crystal's structure and ground state.", "The gap of a halide in r²SCAN is typically 25 to 35% too narrow, by our tests."], "structure": {"cell": {"a": 6.178, "c": 14.504}, "sites": [["Rb", "3a", 0, 0, 0], ["Na", "3a", 0, 0, 0.2337], ["Na", "3a", 0, 0, 0.7501], ["Sb", "3a", 0, 0, 0.5256], ["F", "9b", 0.0067, 0.3705, 0.4902], ["F", "9b", 0.1222, 0.7186, 0.2897]], "relaxed_in": "r²SCAN", "starting_structure": "a calculated one from the Alexandria database"}, "values": {"r²SCAN_gap_without_the_coupling_eV": 5.09, "r²SCAN_gap_with_the_coupling_eV": 5.05, "valence_top_at": "near k = (0.21, 0.23, 1.48)", "conduction_bottom_at": "zone-boundary point k = (0, 0, 1.5)", "valence_spin_splitting_meV": 2, "conduction_spin_splitting_meV": 0, "conduction_spin_splitting_coefficient_α_eV_Å": 0.09}, "ground_state": {"method": "r²SCAN", "program": "dft", "energy_above_hull_meV_per_atom": 41, "magnetic_order": "none"}, "notes_on_the_results": {"notes": ["Without the coupling, neither edge is a threefold level that lies clear of the other bands, so no split-off energy is given.", "Spins at the valence edge: the band's two branches lie 1.6 meV apart. The edge is a valley away from the k-points at which time reversal makes them meet, so it has no linear coefficient.", "Spins at the conduction edge: the band's two branches lie within 1 meV of each other. Near the zone-boundary point k = (0, 0, 1.5) they part by 2αk, with a linear coefficient α of 0.09 eV Å across [0 0 1] and next to nothing along it. The spins mix Rashba's pattern with a radial one. Their component along any one axis makes up at most 50% of their squared length, with each direction of k weighted by its splitting squared. Rashba's pattern makes up 21% of the spins' squared length, with the same weights."]}, "run_times": {"this_property": ["r²SCAN+SOC single point with band energies (10 atoms, 4×4×4 k-mesh, with a search for the band edges over many further k-points): 14 s on 16 vCPUs (Intel Xeon)."]}}